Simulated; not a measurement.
{"formula": "TaNiGa", "space_group": "F-43m", "property": "Raman spectrum", "method": {"name": "harmonic modes at Γ, from force constants, Born charges and Raman tensors by perturbation theory in r²SCAN, with Placzek's formula for a powder's areas at 532 nm and 300 K, off resonance", "program": "Our DFT code, with our own scripts for the modes, their symmetries and their areas", "known_error": "In our tests on 40 insulators, half of 110 measured Raman lines were met within 1.4%, and nine in ten within 7%."}, "notes": ["Strongest means of largest area. Widths aren't calculated, and a narrow line may stand taller.", "The values leave out spin–orbit coupling.", "The remaining notes are on the crystal's structure and ground state.", "In an intermetallic compound, boride, carbide or silicide of a transition metal, the gap in r²SCAN can be too wide as well as too narrow.", "With spin–orbit coupling a gap in r²SCAN is usually too narrow, so it needn't be nearer the real one than the gap without."], "caution": "Some of these results are doubtful; see the notes after them.", "structure": {"cell": {"a": 5.699}, "sites": [["Ta", "4a", 0, 0, 0], ["Ni", "4c", 0.25, 0.25, 0.25], ["Ga", "4b", 0.5, 0.5, 0.5]], "relaxed_in": "r²SCAN", "starting_structure": "a calculated one from the Alexandria database"}, "values": {"lines_allowed_by_symmetry": 2, "strongest_line_cm-1": null, "strongest_line_percent_of_area": null, "strongest_line_efficiency_1e-9_per_cm_per_sr": null, "total_efficiency_1e-9_per_cm_per_sr": null, "lines": [{"frequency_cm-1": 203, "symmetry": "T2", "area_percent_of_strongest": null, "kinetic_energy_and_motion": "Ga 64%, Ta 34%"}, {"frequency_cm-1": 274, "symmetry": "T2", "area_percent_of_strongest": null, "kinetic_energy_and_motion": "Ni 79%"}], "optical_modes_by_where_symmetry_allows_them": {"Raman and infrared": "2T2"}, "mean_electronic_permittivity": 24.24}, "ground_state": {"method": "r²SCAN", "program": "our DFT code", "energy_above_hull_meV_per_atom": 0, "magnetic_order": "none"}, "repeats": [{"of": "the Raman spectrum", "report": ["Where the record gives no value, any figure that this repeat has for it isn't a value either.", "The force constants were calculated again, by displacements in VASP with r²SCAN, on the first calculation's structure, with no atom relaxed again. The highest mode lies at 274 cm⁻¹."], "run_times": {"this_calculation": ["Our DFT code, r²SCAN DFPT Γ-point phonons with their ground state (3 atoms, 9×9×9 k-mesh): 20 s on 4 vCPUs (Intel Xeon)."]}}], "notes_on_the_results": {"notes": ["In r²SCAN the least direct gap is only 0.54 eV, under our limit of 0.7 eV, below which a response of third order depends strongly on the gap, and may not be converged. So the lines' areas are unsettled, and nothing that rests on them counts as a value.", "By the unsettled areas, the line of largest area, at 203 cm⁻¹ and of symmetry T2, has an efficiency of 6494 × 10⁻⁹ per cm and steradian, and 83% of the area of all the transverse lines. Together, they have 7830 × 10⁻⁹ per cm and steradian.", "With a least direct gap of only 0.54 eV in r²SCAN, the Raman strengths are rough, and in our test a gap of 1.2 eV gave ZnO the wrong strongest line. They grow fast as a gap narrows, so any error in the gap shows in them, and a laser of 2.33 eV that is near the real gap, or above it, gives other strengths, by resonance.", "Polar modes are given at their transverse frequencies, with only the Raman area that is scattered within about 15 cm⁻¹ of those. Their longitudinal and oblique waves scatter at other frequencies, up to 305 cm⁻¹, and are left out of the lines, the total and the shares.", "A separate calculation of its harmonic spectrum, by frozen waves, found no imaginary mode at its own wavevectors."]}, "run_times": {"this_property": ["Our DFT code, r²SCAN DFPT Γ-point phonons, permittivity and Born charges with their ground state (3 atoms, 9×9×9 k-mesh, 13×13×13 k-mesh for the density and further k-points of its own for the field's response): 50 s on 4 vCPUs (AMD EPYC).", "Our DFT code, r²SCAN DFPT Raman tensors and χ⁽²⁾ with their ground state (3 atoms, 6×6×6 k-mesh, 15×15×15 k-mesh for the density and further k-points of its own for the field's response): 60 s on 16 vCPUs (AMD EPYC).", "Together these used 19 vCPU-minutes."]}}